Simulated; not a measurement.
{"formula": "Ba4Ge3S9Cl2", "space_group": "P6_3", "property": "relaxed structure and ground state", "method": {"name": "r²SCAN", "program": "VASP 6.6.1", "in_general": "The crystal is relaxed with density functional theory in VASP, a plane-wave PAW code, using r²SCAN, a meta-GGA functional, with spin. DFT starts from a learned potential's guess (PET-MAD or PET-OMat) where that lies near the starting structure, and from the starting structure too where the guess goes far. A few collinear magnetic orders are tried wherever a moment survives, and the relaxation keeps the starting symmetry unless such an order lowers it. All this is at 0 K, for perfectly ordered crystals, without zero-point energy, spin–orbit coupling, a Hubbard U or long-range dispersion forces. VASP gives the energies, forces and stresses, and our own optimiser moves the atoms and the cell, with the stress corrected for the finite cutoff."}, "values": {"volume_Å3_per_atom": 28.65, "density_g_per_cm3": 3.63, "formation_energy_eV_per_atom": -1.611, "cohesive_energy_eV_per_atom": 4.31, "band_gap_eV": 3.06, "least_direct_gap_eV": 3.12, "magnetic_order": "none"}, "structure": {"cell": {"a": 9.894, "c": 12.165}, "sites": [["Ba", "2b", "1/3", "2/3", 0], ["Ba", "6c", 0.0777, 0.3295, 0.682], ["Ge", "6c", 0.1154, 0.4482, 0.3488], ["S", "6c", 0.0684, 0.7464, 0.9379], ["S", "6c", 0.0845, 0.424, 0.1717], ["S", "6c", 0.1176, 0.6659, 0.4109], ["Cl", "2a", 0, 0, 0.2144], ["Cl", "2b", "1/3", "2/3", 0.7406]], "relaxed_in": "r²SCAN", "starting_structure": "a measured one from the Crystallography Open Database", "before_relaxation": {"space_group": "P6_3", "cell": {"a": 9.82, "c": 12.054}, "sites": [["Ba", "2b", "1/3", "2/3", 0], ["Ba", "6c", 0.0785, 0.329, 0.6831], ["Ge", "6c", 0.1159, 0.4481, 0.3511], ["S", "6c", 0.0699, 0.7499, 0.9385], ["S", "6c", 0.0866, 0.4256, 0.173], ["S", "6c", 0.1166, 0.6652, 0.4149], ["Cl", "2a", 0, 0, 0.2071], ["Cl", "2b", "1/3", "2/3", 0.7396]]}}, "measured": ["Measured at an unlisted temperature: a = 9.820 Å and c = 12.054 Å (Liu et al., Dalton Transactions, 2017; COD 7041862). The relaxed volume is 2.5% larger. In the measured cell, the relaxed fractional coordinates put every atom within 0.11 Å of its measured place."], "notes_on_the_results": {"notes": ["Relaxed Ba₄Ge₃S₉Cl₂: space group P6_3, 36 atoms in the primitive cell, 28.65 Å³ per atom, 3.63 g/cm³", "Neighbours: Ba1 has 1 Cl at 3.16 Å and 6 S (3 at 3.18 and 3 at 3.21 Å). Ba2 has 2 Cl at 2.98 and 3.10 Å and 7 S at 3.22 to 3.96 Å [1 more S at 4.56 Å]. Ge has 4 S at 2.16 to 2.28 Å [GeS₄ tetrahedron, angles 103 to 114°]. S1 has 1 Ge at 2.16 Å and 3 Ba (1 at 3.18, 1 at 3.22 and 1 at 3.59 Å). S2 has 1 Ge at 2.17 Å and 4 Ba at 3.21 to 3.59 Å. S3 has 2 Ge at 2.27 and 2.28 Å (111° apart) and 2 Ba at 3.40 and 3.96 Å. Cl1 has 3 Ba at 2.98 Å. Cl2 has 4 Ba (3 at 3.10 and 1 at 3.16 Å). The shortest Ge–Ge distance is 3.74 Å.", "Formation energy: −1.611 eV per atom, from bcc Ba (space group Im-3m), Ge (space group Fd-3m), orthorhombic S₈ (space group Fddd) and Cl₂ molecules.", "Magnetism: no moments survive from a start with parallel spins.", "Band gap (r²SCAN): 3.06 eV, indirect, from M to Γ. The least direct gap is 3.12 eV, at Γ."]}, "run_times": {"this_calculation": ["The learned potential PET-MAD, first guess at the structure, which DFT may not use (36 atoms): 14 s on 4 vCPUs (AMD EPYC).", "VASP, r²SCAN single point (36 atoms, 2×2×2 k-mesh, spin-polarised, light settings): 21 min on 4 vCPUs (AMD EPYC).", "VASP, r²SCAN single point (36 atoms, 3×3×3 k-mesh): 8.3 min on 16 vCPUs (AMD EPYC).", "The learned potential PET-OMat, finite-difference Hessian to precondition DFT's relaxation (36 atoms): 12 s on 4 vCPUs (AMD EPYC).", "VASP, r²SCAN relaxation (36 atoms, 2×2×2 k-mesh, 3 steps): 11 min on 16 vCPUs (AMD EPYC).", "VASP, r²SCAN single point with band energies (36 atoms, 18 k-points, bands at 61 k-points): 48 min on 16 vCPUs (AMD EPYC).", "Together these used 19 vCPU-hours."]}}